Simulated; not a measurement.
{"material": "GaN with Y on 8.33% of the cation sites, stress-free", "series": ["GaN with 4 X on cation sites, in a cell of 48 formula units, stress-free: the element X changes", "Wurtzites with 4 Y on cation sites, in a cell of 48 formula units, stress-free: the host changes", "GaN with n Y on cation sites, in a cell of 48 formula units, stress-free: the number n changes"], "method": "Plane-wave PAW DFT in our DFT code, with static nuclei, in a neutral periodic cell of 48 formula units, Ga44Y4N48. Structures were searched with the learned potential PET-MAD, which also proposed the steps, and relaxed on r²SCAN+rVV10's forces at the k-point (¼, ¼, ¼). Values in r²SCAN, PBEsol and LDA are each relaxed again in that functional, on its own lattice, and HSE06's are single points on the r²SCAN+rVV10 structures. Energies, gaps and charges are taken on four k-points that include Γ, after a search for lower electronic states, which also tries spin in the main method, and in the others if the gap is narrow. A gap is between the last filled and the first empty level there, a defect's included. The smooth cutoff is centred at 570 eV, or 510 eV in HSE06. The cell's size and c/a are free, and it keeps its hexagonal or cubic shape. The cations are in one fixed quasi-random arrangement. Coordinations are Hoppe's effective ones, with their weighted bond lengths. The layered structure is the wurtzite's own cell, relaxed with each column's mean buckling held at zero, so it needn't be a minimum. Rock salt and zinc blende have a quasi-random arrangement of their own. Two cells' levels are lined up by the mean electrostatic potential at their N atoms. There is no vibrational, surface or interface energy.", "known_errors": ["The checks against measurements give mean differences, for r²SCAN+rVV10 unless another method is named. Our marks were set beforehand. A value's is in brackets, and changes between compositions or stresses have to be within 50% of their size, with 80% going the right way.", "The lattice constant a, against AlScN and GaScN films: 0.8% off on 13 values (mark 1%); the changes are 31% off; 9 of 9 go the right way. This met our marks.", "The ratio c/a, against AlScN, AlBN, GaScN and ZnMgO films: 0.9% off on 20 values (mark 1.5%); the changes are 33% off; 12 of 12 go the right way. This met our marks.", "The HSE06 gap, against AlScN, AlBN, AlYN and ZnMgO films: 12% off on 13 values (mark 10%); the changes are 39% off; 7 of 8 go the right way. This missed our marks.", "The dopant's share past which rock salt is lower than wurtzite, against where it first appears in films: 33% off on 4 values (mark 25%). This missed our marks. It's 49% against 35 to 40% in AlScN, 37% against 58% in ZnMgO, and 19% against 30% in AlCrN.", "Other dopants weren't checked, nor the effects of vacancies or strain.", "VASP's r²SCAN+rVV10 differs by 1% on 7 energies (of 339 meV per formula unit on average).", "In undoped crystals, on 33 energies (of 350 meV per formula unit on average), the differences from the RPA are 3% for r²SCAN+rVV10, 5% for r²SCAN, 9% for PBEsol, 6% for LDA and 4% for HSE06.", "A doped cell's stress-free phases are searched twice, the second time harder. So a lower form may remain.", "Another quasi-random arrangement of the dopants changed 36 energies between phases by 5% on average, and 27 meV per formula unit at most."], "energy_over_the_wurtzite_phase_meV_per_formula_unit": {"layered hexagonal (held flat)": {"r²SCAN+rVV10": 415.8, "r²SCAN": 422.1, "PBEsol": 391.6, "LDA": 406.7, "HSE06": 417.6, "methods_agree_on_the_sign": "yes"}, "rock salt": {"r²SCAN+rVV10": 745.7, "r²SCAN": 800.3, "PBEsol": 707.4, "LDA": 721.6, "HSE06": 811.0, "methods_agree_on_the_sign": "yes"}, "zinc blende": {"r²SCAN+rVV10": 26.0, "r²SCAN": 26.3, "PBEsol": 22.9, "LDA": 22.2, "HSE06": 31.7, "methods_agree_on_the_sign": "yes"}}, "lowest_of_these": {"r²SCAN+rVV10": "wurtzite", "r²SCAN": "wurtzite", "PBEsol": "wurtzite", "LDA": "wurtzite", "HSE06": "wurtzite"}, "changes": {"from": "GaN, stress-free", "the layered hexagonal (held flat) phase's energy over the wurtzite phase's, in meV per formula unit": {"r²SCAN+rVV10": -74.4, "r²SCAN": -73.3, "PBEsol": -76.5, "LDA": -80.3, "HSE06": -72.1, "methods_agree_on_the_sign": "yes"}, "the rock salt phase's energy over the wurtzite phase's, in meV per formula unit": {"r²SCAN+rVV10": -145.6, "r²SCAN": -146.8, "PBEsol": -153.1, "LDA": -159.0, "HSE06": -144.1, "methods_agree_on_the_sign": "yes"}, "the zinc blende phase's energy over the wurtzite phase's, in meV per formula unit": {"r²SCAN+rVV10": 12.3, "r²SCAN": 12.3, "PBEsol": 11.3, "LDA": 11.4, "HSE06": 12.8, "methods_agree_on_the_sign": "yes"}, "the wurtzite phase's gap, in eV": {"r²SCAN+rVV10": -0.02, "r²SCAN": -0.02, "PBEsol": 0.01, "LDA": 0.0, "HSE06": -0.05, "methods_agree_on_the_sign": "too close to tell"}, "the wurtzite phase's last filled and first empty levels, in eV": {"HSE06": [-0.22, -0.28]}}, "phases": {"wurtzite": {"search": "PET-MAD relaxed 51 starts, of which 51 kept this phase, and r²SCAN+rVV10 refined 2.", "r²SCAN+rVV10": {"a_A": 3.232, "c_A": 5.21, "c_over_a": 1.612, "mean_u": 0.3794, "least_and_most_buckling_of_a_column_A": [0.48, 0.68], "volume_per_cation_site_A3": 23.56, "by_element": {"Ga": {"coordination": 4.0, "bond_A": 1.952, "bader_charge_e": 1.65}, "Y": {"coordination": 4.0, "bond_A": 2.2, "bader_charge_e": 2.0}, "N": {"coordination": 3.9, "bond_A": 1.961, "bader_charge_e": -1.68}}}, "r²SCAN": {"a_A": 3.239, "c_A": 5.222}, "PBEsol": {"a_A": 3.236, "c_A": 5.218}, "LDA": {"a_A": 3.206, "c_A": 5.173}, "gap_eV": {"r²SCAN+rVV10": 2.35, "r²SCAN": 2.34, "PBEsol": 1.9, "LDA": 2.13, "HSE06": 3.21}}, "layered hexagonal (held flat)": {"r²SCAN+rVV10": {"a_A": 3.364, "c_A": 4.708, "c_over_a": 1.4, "mean_u": 0.5, "least_and_most_buckling_of_a_column_A": [0.0, 0.0], "volume_per_cation_site_A3": 23.07, "by_element": {"Ga": {"coordination": 3.6, "bond_A": 1.954, "bader_charge_e": 1.69}, "Y": {"coordination": 4.6, "bond_A": 2.226, "bader_charge_e": 2.0}, "N": {"coordination": 3.5, "bond_A": 1.963, "bader_charge_e": -1.71}}}, "r²SCAN": {"a_A": 3.364, "c_A": 4.755}, "PBEsol": {"a_A": 3.37, "c_A": 4.711}, "LDA": {"a_A": 3.341, "c_A": 4.661}, "gap_eV": {"r²SCAN+rVV10": 1.77, "r²SCAN": 1.75, "PBEsol": 1.31, "LDA": 1.56, "HSE06": 2.58}, "last_filled_and_first_empty_levels'_shifts_from_the_wurtzite_phase_eV": {"HSE06": [0.59, -0.04]}}, "rock salt": {"search": "PET-MAD relaxed 51 starts, of which 51 kept this phase, and r²SCAN+rVV10 refined 2.", "r²SCAN+rVV10": {"a_A": 4.282, "volume_per_cation_site_A3": 19.62, "by_element": {"Ga": {"coordination": 5.8, "bond_A": 2.116, "bader_charge_e": 1.72}, "Y": {"coordination": 6.0, "bond_A": 2.291, "bader_charge_e": 2.02}, "N": {"coordination": 5.8, "bond_A": 2.127, "bader_charge_e": -1.75}}}, "r²SCAN": {"a_A": 4.292}, "PBEsol": {"a_A": 4.289}, "LDA": {"a_A": 4.251}, "gap_eV": {"r²SCAN+rVV10": 1.14, "r²SCAN": 1.12, "PBEsol": 0.6, "LDA": 0.65, "HSE06": 1.86}, "last_filled_and_first_empty_levels'_shifts_from_the_wurtzite_phase_eV": {"HSE06": [0.36, -0.99]}}, "zinc blende": {"search": "PET-MAD relaxed 51 starts, of which 51 kept this phase, and r²SCAN+rVV10 refined 2.", "r²SCAN+rVV10": {"a_A": 4.551, "volume_per_cation_site_A3": 23.57, "by_element": {"Ga": {"coordination": 4.0, "bond_A": 1.953, "bader_charge_e": 1.64}, "Y": {"coordination": 4.0, "bond_A": 2.196, "bader_charge_e": 1.98}, "N": {"coordination": 3.9, "bond_A": 1.961, "bader_charge_e": -1.67}}}, "r²SCAN": {"a_A": 4.561}, "PBEsol": {"a_A": 4.558}, "LDA": {"a_A": 4.516}, "gap_eV": {"r²SCAN+rVV10": 2.23, "r²SCAN": 2.22, "PBEsol": 1.78, "LDA": 1.99, "HSE06": 3.08}, "last_filled_and_first_empty_levels'_shifts_from_the_wurtzite_phase_eV": {"HSE06": [-0.02, -0.15]}}}, "r²SCAN+rVV10_structure_of_the_wurtzite_phase": {"cell_A": [[9.695, 0.0, 0.0], [0.0, 11.195, 0.0], [0.0, 0.0, 10.421]], "fractional_positions": {"Ga": "0.9991 0.0022 0.0002; 0.1651 0.2505 0.9986; 0.0015 0.1669 0.2509; 0.1574 0.4146 0.2468; 0.9939 0.9996 0.5008; 0.1600 0.2516 0.5008; 0.9997 0.1673 0.7497; 0.1634 0.4187 0.7534; 0.9982 0.5007 0.9999; 0.1644 0.7495 0.0000; 0.0027 0.6673 0.2506; 0.1593 0.9156 0.2461; 0.9931 0.4981 0.5015; 0.1584 0.7539 0.5008; 0.0005 0.6653 0.7498; 0.1625 0.9161 0.7562; 0.3321 0.0003 0.0030; 0.5004 0.2470 0.0051; 0.3294 0.1722 0.2474; 0.5068 0.4076 0.2500; 0.5067 0.2445 0.4960; 0.3307 0.1604 0.7537; 0.3312 0.5017 0.0104; 0.4956 0.7527 0.9947; 0.3287 0.6790 0.2482; 0.5018 0.9204 0.2453; 0.5063 0.7537 0.5065; 0.3275 0.6701 0.7519; 0.5008 0.9171 0.7549; 0.6686 0.0005 0.9996; 0.8341 0.2489 0.0002; 0.6701 0.1637 0.2499; 0.8364 0.4102 0.2510; 0.6748 0.9974 0.4998; 0.8336 0.2487 0.4999; 0.6689 0.1592 0.7491; 0.8390 0.4155 0.7516; 0.6688 0.4956 0.0018; 0.8391 0.7535 0.9973; 0.8389 0.9209 0.2500; 0.6777 0.4991 0.5042; 0.8354 0.7504 0.5052; 0.6721 0.6700 0.7527; 0.8362 0.9175 0.7509", "Y": "0.3336 0.9993 0.4923; 0.5000 0.4117 0.7488; 0.3290 0.5041 0.4779; 0.6663 0.6692 0.2452", "N": "0.0005 0.0050 0.1867; 0.1639 0.2513 0.1851; 0.9981 0.1637 0.4397; 0.1403 0.4079 0.4307; 0.0004 0.0018 0.6897; 0.1674 0.2506 0.6910; 0.9998 0.1672 0.9374; 0.1663 0.4178 0.9434; 0.9961 0.5018 0.1870; 0.1629 0.7503 0.1862; 0.9978 0.6631 0.4401; 0.1432 0.9110 0.4308; 0.0002 0.4993 0.6899; 0.1627 0.7531 0.6898; 0.0005 0.6655 0.9369; 0.1647 0.9166 0.9442; 0.3298 0.0030 0.1958; 0.5014 0.2433 0.1910; 0.3306 0.1887 0.4316; 0.5236 0.4079 0.4404; 0.3298 0.9946 0.7050; 0.4995 0.2245 0.6811; 0.3326 0.1671 0.9424; 0.4963 0.4159 0.9601; 0.3334 0.5020 0.2055; 0.4816 0.7622 0.1774; 0.3333 0.6968 0.4340; 0.5241 0.9098 0.4305; 0.3162 0.5094 0.6900; 0.4999 0.7501 0.6957; 0.3305 0.6661 0.9406; 0.5006 0.9199 0.9415; 0.6703 0.9996 0.1865; 0.8360 0.2462 0.1885; 0.6720 0.1615 0.4374; 0.8343 0.4131 0.4386; 0.6694 0.9947 0.6890; 0.8323 0.2491 0.6889; 0.6669 0.1670 0.9383; 0.8346 0.4145 0.9389; 0.6708 0.4814 0.1858; 0.8534 0.7614 0.1822; 0.6690 0.6651 0.4570; 0.8350 0.9139 0.4386; 0.6861 0.5081 0.6899; 0.8376 0.7529 0.6930; 0.6677 0.6668 0.9457; 0.8343 0.9189 0.9377"}}, "run_times": ["one phase's search with PET-MAD, and its r²SCAN+rVV10 relaxations in our DFT code, 3 runs (96 atoms): 136 to 150 s each on 4 vCPUs (AMD EPYC).", "one phase's search with PET-MAD, and its r²SCAN+rVV10 relaxations in our DFT code, 3 runs (96 atoms): 112 to 200 s each on 8 vCPUs (AMD EPYC).", "one route's r²SCAN+rVV10 relaxations and elastic bands in our DFT code, with starts and steps from PET-MAD (96 atoms): 788 s on 4 vCPUs (AMD EPYC).", "r²SCAN+rVV10 single points in our DFT code, with a search for lower electronic states and Bader charges (96 atoms): 552 s on 16 vCPUs (Intel Xeon).", "the phases, bands and saddle relaxed again in r²SCAN, in our DFT code, with steps from PET-MAD (96 atoms): 617 s on 8 vCPUs (AMD EPYC).", "r²SCAN single points in our DFT code, with a search for lower electronic states (96 atoms): 285 s on 16 vCPUs (AMD EPYC).", "the phases, bands and saddle relaxed again in PBEsol, in our DFT code, with steps from PET-MAD (96 atoms): 462 s on 8 vCPUs (AMD EPYC).", "PBEsol single points in our DFT code, with a search for lower electronic states (96 atoms): 104 s on 16 vCPUs (AMD EPYC).", "the phases, bands and saddle relaxed again in LDA, in our DFT code, with steps from PET-MAD (96 atoms): 487 s on 8 vCPUs (AMD EPYC).", "LDA single points in our DFT code, with a search for lower electronic states (96 atoms): 145 s on 16 vCPUs (AMD EPYC).", "HSE06 single points in our DFT code, with a search for lower electronic states (96 atoms): 59 s on one H100."]}